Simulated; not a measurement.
{"formula": "LaBi", "space_group": "Fm-3m", "property": "core-level shift in X-ray photoemission", "of": {"line": "Bi 4f", "reference": "bismuth, in space group 166"}, "method": {"name": "r²SCAN without spin–orbit coupling, with a core electron lifted to the Fermi level on one atom in a supercell of 32 atoms, and the valence electrons relaxed (ΔSCF). Our own script subtracts the reference crystal's result", "program": "VASP 6.6.1", "known_error": "In our tests on 43 lines of metals it missed the measured shifts by 0.3 eV on average, and Pd's and Pt's in intermetallics were about 0.6 too high."}, "notes": ["A positive shift is a higher binding energy than the reference's. The initial-state part is from the level's depth in the ground state, and the screening part is positive where the hole is screened less well than in the reference. Satellites, vibrations and surfaces are left out.", "The level's depth is from the crystal's own cell, and the screening part from two runs of the supercell with the same settings, with the hole and without. There the hole's atom is a species of its own, and the others may have softer PAW files.", "The reference was calculated at its measured structure."], "caution": "Some of these results are doubtful; see the notes after them.", "structure": {"cell": {"a": 6.626}, "sites": [["La", "4a", 0, 0, 0], ["Bi", "4b", 0.5, 0.5, 0.5]], "relaxed_in": "r²SCAN+rVV10", "starting_structure": "a calculated one from the Materials Project"}, "values": {"binding_energy_from_the_fermi_level_eV": 156.05, "binding_energy_shift_eV": -0.95, "initial_state_part_eV": -1.15, "screening_part_eV": 0.2, "counted_from": "the Fermi level", "reference_counted_from": "the Fermi level"}, "ground_state": {"method": "r²SCAN+rVV10", "program": "our DFT code", "energy_above_hull_meV_per_atom": 0, "magnetic_order": "none"}, "notes_on_the_results": {"notes": ["The supercell has few carriers with which to screen the hole, and its Fermi level rises by 0.4 eV, so the energy may be too high by up to that much.", "In the supercell of the reference, bismuth, the hole raises the Fermi level by 0.3 eV, so these energies may all be too low by up to that much.", "The remaining notes are on the crystal's structure and ground state.", "Spin–orbit coupling takes the ground state's density of states at the Fermi level from 0.08 to 0.16 per eV per atom."]}, "run_times": {"this_property": ["VASP, r²SCAN ground state with its core levels, 2 runs (2 atoms): 25 s (14×14×14 k-mesh) and 60 s (15×15×15 k-mesh) on 16 vCPUs (AMD EPYC).", "VASP, r²SCAN ΔSCF core-level binding energy from a ground state and a core-hole run, 2 runs (32 atoms, 3×3×3 k-mesh): 2.9 to 3.5 min each on 16 vCPUs (AMD EPYC).", "Together these used 2.1 vCPU-hours.", "Its runs, timed or not, include those on its reference."]}}